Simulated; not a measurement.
{"formula": "Rb3MgH5", "space_group": "I4/mcm", "property": "refractive index and optical absorption", "method": {"name": "r²SCAN by independent particles, moved to HSE06's gap, without excitons, local fields, phonons or spin–orbit coupling", "program": "dft", "known_error": "In our tests on 54 crystals with direct gaps over 1.2 eV, it missed the refractive index measured below the gap by 3% on average, while Abbe numbers were about a quarter too high, and absorption near the edge was often only half the measured."}, "notes": ["The remaining notes are on the crystal's structure and ground state.", "The gap in r²SCAN is typically 20 to 30% too narrow, by our tests."], "structure": {"cell": {"a": 7.885, "c": 12.296}, "sites": [["Rb", "4a", 0, 0, 0.25], ["Rb", "8h", 0.1794, 0.6794, 0], ["Mg", "4b", 0, 0.5, 0.25], ["H", "4c", 0, 0, 0], ["H", "16l", 0.1308, 0.6308, 0.3418]], "relaxed_in": "r²SCAN", "starting_structure": "a calculated one from the Materials Project"}, "values": {"refractive_index_at_long_wavelengths": 1.63, "electronic_permittivity": 2.65, "refractive_index_at_589_nm": 1.67, "refractive_index_at_589_nm_by_polarisation": {"across c": 1.66, "along c": 1.67}, "birefringence_at_long_wavelengths": 0.009, "birefringence_at_589_nm": 0.012, "abbe_number": 22, "onset_of_direct_absorption_at_1_per_μm_eV": 4.16, "onset_above_band_gap_eV": 0.12, "onset_of_direct_absorption_at_10_per_μm_eV": 5.32, "direct_absorption_at_589_nm_per_μm": 0, "efficiency_of_an_ideal_solar_cell_0.5_μm_thick_by_direct_absorption_percent": 0.0}, "ground_state": {"method": "r²SCAN", "program": "dft", "energy_above_hull_meV_per_atom": 15, "magnetic_order": "none"}, "notes_on_the_results": {"notes": ["Every transition is moved up by 0.59 eV, which makes the least direct gap 4.10 eV, as in HSE06. The band gap in HSE06 is 4.04 eV, and without phonons nothing is absorbed between the two.", "The transition across r²SCAN's least direct gap, at Γ, is forbidden or nearly so: its Kane energy 2|p|²/m is under 0.01 eV. The first transition at that point whose mean Kane energy is 1 eV or more lies 0.24 eV higher.", "Up to 11 eV, the mean ε₂, smoothed, has peaks of 3.9 at 6.5 eV and 3.4 at 8.0 eV.", "The onsets share the error of HSE06's gap. In our tests on crystals other than halides to which it gave 4 to 6 eV, HSE06 missed 14 measured band gaps by 0.4 eV on average, nearly always too narrow, and 28 edges of absorption by as much, either way."]}, "run_times": {"this_property": ["HSE06 single point with band energies (18 atoms, 16 k-points, bands at 3 k-points): 14 s on 16 vCPUs (AMD EPYC).", "r²SCAN single point with independent-particle optics, 2 runs (18 atoms, 75 k-points): 14 s (1 k-point for the optics, 38 empty bands) and 1.9 min (73 empty bands) on 4 vCPUs (AMD EPYC).", "Together these used 12 vCPU-minutes."]}}